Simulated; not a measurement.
{"formula": "TlCl", "space_group": "Pm-3m", "property": "the optical frequencies, with the atoms that move in each", "method": {"name": "lattice dynamics at Γ, starting from the crystal as relaxed in vdW-DF-cx", "program": "VASP 6.6.1", "run_in": "vdW-DF-cx", "as_run": ["VASP calculated the vibrations at Γ from displacements in vdW-DF-cx, for the relaxed crystal."], "in_general": "The harmonic frequencies at the zone centre of the primitive cell are calculated in the ground state's own method and magnetic order, for a metal or an insulator. They leave out the longitudinal shift, anharmonicity and the rest of the zone, so they can't show that a crystal is stable. Against 15 or more crystals' measurements, r²SCAN's and HSE06's highest frequency was typically 2 or 3% off, more if soft. Our DFT code gives the force constants, or VASP the forces on displaced atoms, from which our own scripts take them. The scripts impose the crystal's symmetry and the acoustic sum rule, and find the modes."}, "notes": ["VASP calculated the vibrations at Γ from displacements in vdW-DF-cx, for the relaxed crystal."], "values": {"lowest_optical_vibration_at_Γ_in_cm⁻¹": 62, "highest_vibration_at_Γ_without_the_longitudinal_shift_in_cm⁻¹": 62}, "structure": {"cell": {"a": 3.785}, "sites": [["Tl", "1a", 0, 0, 0], ["Cl", "1b", 0.5, 0.5, 0.5]], "relaxed_in": "vdW-DF-cx", "starting_structure": "a measured one from the Crystallography Open Database"}, "notes_on_the_results": {"notes": ["Optical vibrations at Γ in cm⁻¹: 62 (×3). Its kinetic energy is 85% Cl and 15% Tl. In a polar crystal these are the transverse frequencies.", "Each element's frequency in cm⁻¹, if one of its atoms moved in every primitive cell, all in step, with the other atoms held, as a root mean square over sites and directions: Tl 24 and Cl 57. That leaves out the forces between an atom and its own copies, the nearest 3.8 Å away, so an atom that moved alone could be far faster. The root mean square of all the frequencies at Γ, with the three acoustic ones as zero, is 44 cm⁻¹."]}, "run_times": {"this_calculation": ["VASP, vdW-DF-cx forces in one displaced cell for Γ phonons, 2 runs (2 atoms, 256 k-points): 24 to 32 s each on 16 vCPUs."]}}